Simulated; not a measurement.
{"material": "amorphous SiO₂/largely crystalline HfO₂ with an oxide layer of 50% La and 50% Lu, at 10.9×10¹⁴ cations/cm²", "family": "thinner and thicker dipole layers between amorphous silica and largely crystalline hafnia", "design": {"dopant": "La", "codopant": "Lu", "share": 50, "cations": 12}, "added_cations_1e14_per_cm2": {"La": 5.44, "Lu": 5.44}, "method": "Learned potentials made this structure. NEP89 quenched the two films, and PET-MAD relaxed them, and then, with every mass set to 25 u, melted the middle of the stack at 5000 K, held it at 3200 K for 4.5 ps, cooled it to 1400 K in 9 ps and then to 100 K, and relaxed it. r²SCAN at 500 eV (PAW, Γ point, dipole correction) then relaxed it for up to 12 steps, towards 0.12 eV/Å. Atoms tagged 0 stayed where the potentials put them, and those tagged 2 moved as one body. The undoped stacks' and crystalline oxides' values were calculated beforehand in the DFT code, with the same PAW files. A threshold shift is the vacuum step of a blank, which is the same stack with a layer of HfO₂, less this stack's. The blank's layer has as many cations as this one. What HSE06 adds to the blank is taken from a blank with eight. No cell was tested for whether bonds still join the silica to the hafnia.", "check_against_measurements": "At this dose the method failed its check. With La, Al and Y, mean shifts from the blank were 0.37 V off, where predicting no shift gives 0.29, though the three came out in the measured order. From the stack with no layer, which wasn't the check's zero, they were 0.20 V off. The measured values were interpolated or scaled from other doses, and the other elements and quantities are unchecked at this one. Measured with La alone, in other stacks: −55 mV for each 10¹⁴/cm² (Suarez-Segovia et al., IEEE Electron Device Letters), and −0.35 V from a cap of unknown dose (Sato et al., VLSI Symposium 2008). No measured shift was compared for Lu.", "limits": "There is no silicon channel, gate metal or fixed charge, and the layer was put at the interface by hand. The potentials have no explicit long-range electrostatics. PET-MAD's energies favour large dipoles more than r²SCAN's do, so it probably exaggerates differences between layers. The slab's free faces can set its gap. The melt's height is fixed by an assumed volume for each oxide, which the added thickness mostly repeats.", "note": "This is one small glass. Its step scatters from glass to glass by 0.6 to 1.2 V, depending on the layer, so only the mean of many is a prediction. A state's shares are as the DFT code divides it among the atoms, and another division would give other shares.", "zero_of_the_shifts": "The blank only adds HfO₂ to HfO₂, which should shift nothing, yet its vacuum step lies 0.41 ± 0.05 V from that of the stack with no layer, for an unknown cause. So the zero of these shifts is unsure by about that much, and those from the blank were mostly more negative than the measured ones.", "threshold_shift_of_all_cells_V": {"mean": -0.626, "standard_error": 0.07, "cells": 127, "mean_from_the_stack_with_no_layer": -0.213}, "r2SCAN": {"vacuum_step_hafnia_less_silica_eV": -1.401, "slab_gap_eV": 3.744, "highest_filled_state_shares": {"O": 0.93, "Si": 0.02, "Hf": 0.0, "Lu": 0.03, "La": 0.01}, "lowest_empty_state_shares": {"O": 0.43, "Si": 0.0, "Hf": 0.53, "Lu": 0.02, "La": 0.02}, "threshold_shift_V": -0.255, "largest_force_left_eV_per_angstrom": 0.116, "dopants": {"La": {"effective_coordination_number": 5.48, "oxygen_bond_angstrom": 2.433, "share_of_its_oxygens_on_Si": 0.2, "share_of_its_oxygens_on_Hf": 0.55}, "Lu": {"effective_coordination_number": 5.16, "oxygen_bond_angstrom": 2.192, "share_of_its_oxygens_on_Si": 0.28, "share_of_its_oxygens_on_Hf": 0.6}}, "Si_O_Si_bridges": 42, "oxygens_on_one_Si": 12, "O_O_bonds": 0}, "structure_from_the_learned_potentials": {"cell_angstrom": [10.5, 10.5, 31.0], "elements": "O Si O O Si O O O O O O O Si Si O O Si Si O O Si O O O O O O Si Si O Si Si O Si Si Si O Si O O O Si Si O O O O O Si Si O O Si Si O O O O O O Si O O O O Si O O O O Si O O O O Hf O O Hf O O O O O O O Hf O O O O O O Hf O O O O Hf O O O Hf Hf O O Hf Hf O O O O O O O O Hf O Hf O Hf Hf O Hf O Hf O Hf O Hf Hf O Hf O O Hf O Hf Hf O O Hf O Hf Lu O O O O Lu O O Lu La La Lu O O O Lu O La O O La O La O O Lu O O O La", "tags": "111010100010011100000100100111111011000101011111000100100001010010110010122222112211112221212122112212111122211111121222122221212111212122211211111111111111111111111111111111", "positions_angstrom": [[10.211, 4.673, 9.993], [2.091, 7.694, 11.928], [10.367, 2.251, 10.264], [10.174, 3.996, 5.348], [4.191, 0.893, 10.572], [6.128, 1.006, 5.826], [5.771, 1.342, 10.421], [4.032, 7.667, 8.449], [0.287, 7.834, 7.664], [8.171, 8.088, 8.013], [3.52, 1.258, 11.966], [9.475, 1.37, 5.739], [5.433, 10.312, 6.72], [3.469, 3.422, 9.442], [9.845, 8.589, 10.025], [9.952, 0.25, 11.474], [9.619, 8.668, 8.414], [2.504, 10.096, 6.982], [2.319, 4.42, 5.726], [2.261, 8.677, 6.18], [0.765, 8.012, 6.119], [7.139, 6.974, 10.158], [1.303, 0.606, 6.609], [10.314, 9.224, 5.509], [6.201, 7.272, 12.517], [5.412, 8.695, 6.403], [7.575, 3.194, 5.65], [2.785, 4.602, 16.619], [4.711, 6.913, 13.115], [4.638, 3.927, 10.434], [7.24, 6.346, 11.645], [9.071, 1.456, 10.845], [8.362, 2.035, 12.189], [4.936, 7.294, 7.145], [5.24, 4.238, 11.897], [0.63, 3.584, 10.736], [6.409, 2.52, 7.952], [6.594, 1.3, 9.013], [6.242, 6.45, 7.592], [2.107, 3.742, 10.208], [8.523, 5.543, 8.572], [10.018, 9.142, 11.564], [10.264, 0.127, 6.393], [8.106, 1.184, 9.584], [10.412, 6.958, 14.612], [1.436, 6.285, 12.279], [4.337, 5.428, 12.585], [4.918, 7.039, 14.697], [9.132, 2.937, 6.056], [0.816, 5.0, 5.98], [6.099, 10.469, 8.203], [2.465, 7.772, 10.362], [6.217, 2.586, 6.327], [9.75, 4.507, 8.446], [8.639, 6.202, 12.455], [9.269, 3.171, 7.66], [0.504, 5.069, 7.578], [4.152, 6.164, 6.269], [0.719, 6.55, 5.416], [4.231, 9.764, 10.352], [3.755, 4.588, 6.499], [9.87, 4.147, 14.583], [2.544, 9.824, 8.574], [3.454, 4.271, 8.063], [1.006, 8.868, 12.188], [7.463, 6.754, 8.585], [3.56, 1.797, 9.319], [5.282, 3.069, 13.006], [3.888, 0.28, 6.579], [4.923, 3.544, 6.001], [3.349, 8.742, 9.452], [9.679, 10.195, 7.856], [6.622, 0.12, 21.188], [2.733, 2.454, 23.632], [0.008, 2.445, 23.827], [4.138, 7.695, 24.122], [2.766, 0.697, 25.583], [8.017, 0.697, 25.583], [1.617, 2.506, 18.754], [4.142, 9.096, 19.484], [0.001, 5.942, 23.831], [8.011, 4.196, 25.598], [3.896, 4.203, 22.01], [6.677, 7.897, 21.048], [3.218, 3.215, 19.794], [7.55, 6.33, 15.71], [9.384, 4.192, 24.122], [2.762, 4.194, 25.593], [0.327, 0.69, 25.642], [6.981, 9.676, 14.68], [2.725, 5.94, 23.635], [6.344, 3.313, 15.932], [7.975, 5.94, 23.637], [0.298, 5.596, 19.195], [7.984, 2.456, 23.637], [0.008, 9.44, 23.823], [9.35, 0.646, 21.954], [3.967, 7.724, 22.02], [1.475, 2.445, 25.214], [8.014, 7.693, 25.588], [8.369, 2.063, 19.946], [5.573, 7.7, 25.652], [8.323, 9.382, 21.333], [3.025, 5.981, 21.526], [3.871, 6.201, 19.694], [9.238, 4.242, 21.988], [4.138, 4.196, 24.122], [6.726, 2.448, 25.219], [5.254, 9.445, 23.83], [8.948, 6.086, 19.852], [9.114, 7.637, 22.021], [2.844, 6.224, 16.588], [1.713, 1.102, 14.55], [5.711, 2.399, 19.169], [0.518, 1.111, 17.736], [0.323, 7.693, 25.647], [5.152, 2.082, 17.066], [5.577, 0.696, 25.645], [9.389, 7.691, 24.119], [5.57, 4.196, 25.651], [3.052, 2.344, 21.553], [4.143, 0.698, 24.118], [2.762, 7.693, 25.59], [6.721, 5.945, 25.222], [5.259, 2.449, 23.829], [9.871, 2.502, 21.192], [5.251, 5.948, 23.836], [5.047, 9.218, 21.176], [2.732, 9.444, 23.634], [7.948, 5.907, 21.534], [10.35, 5.555, 13.222], [10.465, 3.547, 19.474], [1.474, 9.44, 25.214], [9.833, 6.036, 17.413], [7.984, 9.443, 23.635], [6.677, 2.16, 20.824], [0.32, 4.192, 25.648], [9.394, 0.692, 24.117], [6.724, 9.445, 25.216], [4.182, 0.763, 21.839], [6.626, 4.295, 21.047], [1.47, 5.94, 25.218], [1.28, 1.797, 20.824], [3.406, 7.652, 18.269], [0.682, 7.484, 16.503], [8.725, 1.731, 15.478], [9.369, 8.788, 16.478], [0.587, 3.718, 12.341], [1.55, 4.233, 17.652], [3.369, 2.288, 13.816], [8.601, 9.328, 19.379], [5.28, 7.543, 17.365], [2.023, 0.404, 16.447], [10.289, 1.945, 13.761], [8.587, 4.22, 16.41], [8.408, 8.017, 14.495], [2.782, 3.86, 15.206], [4.236, 4.191, 17.348], [3.492, 7.937, 12.763], [5.569, 5.64, 16.193], [2.591, 8.912, 16.753], [5.087, 9.25, 15.702], [1.413, 7.224, 18.634], [4.538, 1.166, 15.235], [8.683, 0.332, 17.504], [1.24, 5.673, 20.972], [6.839, 1.523, 14.046], [3.177, 1.652, 17.618], [6.706, 5.266, 18.085], [5.175, 4.544, 19.359], [8.905, 8.766, 12.622], [6.296, 0.473, 17.184], [6.717, 4.815, 11.619], [7.823, 7.34, 18.106]]}, "structure_after_r2SCAN": {"cell_angstrom": [10.5, 10.5, 31.0], "elements": "O Si O O Si O O O O O O O Si Si O O Si Si O O Si O O O O O O Si Si O Si Si O Si Si Si O Si O O O Si Si O O O O O Si Si O O Si Si O O O O O O Si O O O O Si O O O O Si O O O O Hf O O Hf O O O O O O O Hf O O O O O O Hf O O O O Hf O O O Hf Hf O O Hf Hf O O O O O O O O Hf O Hf O Hf Hf O Hf O Hf O Hf O Hf Hf O Hf O O Hf O Hf Hf O O Hf O Hf Lu O O O O Lu O O Lu La La Lu O O O Lu O La O O La O La O O Lu O O O La", "tags": "111010100010011100000100100111111011000101011111000100100001010010110010122222112211112221212122112212111122211111121222122221212111212122211211111111111111111111111111111111", "positions_angstrom": [[10.23, 4.636, 9.995], [2.02, 7.662, 11.87], [10.335, 2.212, 10.254], [10.174, 3.996, 5.348], [4.18, 0.839, 10.493], [6.128, 1.006, 5.826], [5.763, 1.306, 10.421], [4.032, 7.667, 8.449], [0.287, 7.834, 7.664], [8.171, 8.088, 8.013], [3.441, 1.196, 11.851], [9.475, 1.37, 5.739], [5.433, 10.312, 6.72], [3.466, 3.362, 9.393], [9.809, 8.563, 10.025], [9.91, 0.224, 11.474], [9.619, 8.668, 8.414], [2.504, 10.096, 6.982], [2.319, 4.42, 5.726], [2.261, 8.677, 6.18], [0.765, 8.012, 6.119], [7.052, 6.931, 10.143], [1.303, 0.606, 6.609], [10.314, 9.224, 5.509], [6.18, 7.198, 12.556], [5.412, 8.695, 6.403], [7.575, 3.194, 5.65], [2.46, 4.469, 16.493], [4.617, 6.887, 13.014], [4.654, 3.865, 10.354], [7.178, 6.278, 11.611], [9.038, 1.414, 10.81], [8.252, 1.986, 12.114], [4.936, 7.294, 7.145], [5.151, 4.206, 11.84], [0.634, 3.519, 10.722], [6.409, 2.52, 7.952], [6.594, 1.3, 9.013], [6.242, 6.45, 7.592], [2.111, 3.629, 10.189], [8.523, 5.543, 8.572], [9.947, 9.116, 11.564], [10.264, 0.127, 6.393], [8.108, 1.141, 9.535], [10.212, 6.897, 14.528], [1.414, 6.243, 12.27], [4.238, 5.45, 12.389], [4.666, 6.939, 14.606], [9.132, 2.937, 6.056], [0.816, 5.0, 5.98], [6.099, 10.469, 8.203], [2.366, 7.761, 10.298], [6.217, 2.586, 6.327], [9.75, 4.507, 8.446], [8.609, 6.17, 12.349], [9.269, 3.171, 7.66], [0.504, 5.069, 7.578], [4.152, 6.164, 6.269], [0.719, 6.55, 5.416], [4.249, 9.705, 10.325], [3.755, 4.588, 6.499], [9.631, 4.119, 14.476], [2.544, 9.824, 8.574], [3.454, 4.271, 8.063], [0.926, 8.81, 12.184], [7.463, 6.754, 8.585], [3.598, 1.748, 9.221], [5.073, 3.071, 12.977], [3.888, 0.28, 6.579], [4.923, 3.544, 6.001], [3.319, 8.717, 9.44], [9.679, 10.195, 7.856], [6.225, -0.011, 21.076], [2.304, 2.273, 23.516], [-0.422, 2.265, 23.711], [3.708, 7.515, 24.006], [2.336, 0.516, 25.467], [7.588, 0.517, 25.468], [1.295, 2.339, 18.613], [3.734, 8.958, 19.415], [-0.428, 5.762, 23.715], [7.582, 4.016, 25.482], [3.485, 4.025, 21.896], [6.278, 7.792, 20.921], [2.914, 2.973, 19.668], [7.247, 6.202, 15.596], [8.955, 4.012, 24.007], [2.332, 4.014, 25.477], [-0.103, 0.51, 25.526], [6.705, 9.56, 14.563], [2.295, 5.759, 23.519], [6.048, 3.191, 15.838], [7.545, 5.76, 23.521], [-0.036, 5.417, 19.084], [7.555, 2.276, 23.521], [-0.422, 9.26, 23.708], [8.938, 0.49, 21.832], [3.573, 7.555, 21.915], [1.046, 2.264, 25.099], [7.585, 7.513, 25.472], [8.044, 1.883, 19.765], [5.143, 7.52, 25.536], [7.902, 9.208, 21.202], [2.65, 5.806, 21.408], [3.521, 6.013, 19.586], [8.856, 4.044, 21.865], [3.708, 4.016, 24.006], [6.297, 2.268, 25.103], [4.824, 9.264, 23.715], [8.617, 5.918, 19.749], [8.696, 7.459, 21.908], [2.524, 6.086, 16.484], [1.48, 0.973, 14.391], [5.399, 2.236, 19.0], [0.198, 0.965, 17.571], [-0.107, 7.513, 25.531], [4.844, 1.944, 16.915], [5.148, 0.516, 25.529], [8.96, 7.511, 24.004], [5.141, 4.016, 25.535], [2.667, 2.159, 21.439], [3.714, 0.518, 24.003], [2.333, 7.513, 25.474], [6.292, 5.765, 25.107], [4.829, 2.268, 23.714], [9.524, 2.313, 21.042], [4.821, 5.768, 23.72], [4.64, 9.082, 21.1], [2.302, 9.263, 23.518], [7.609, 5.692, 21.412], [10.286, 5.501, 13.158], [10.128, 3.374, 19.326], [1.044, 9.26, 25.099], [9.52, 5.896, 17.314], [7.554, 9.263, 23.519], [6.354, 1.994, 20.65], [-0.11, 4.012, 25.533], [8.965, 0.512, 24.001], [6.295, 9.265, 25.101], [3.757, 0.56, 21.751], [6.253, 4.113, 20.92], [1.041, 5.76, 25.103], [0.916, 1.62, 20.679], [3.083, 7.502, 18.183], [0.374, 7.375, 16.455], [8.43, 1.657, 15.38], [9.046, 8.654, 16.375], [0.611, 3.643, 12.333], [1.241, 4.068, 17.533], [3.108, 2.212, 13.674], [8.243, 9.175, 19.267], [4.944, 7.424, 17.272], [1.705, 0.243, 16.298], [10.068, 1.938, 13.729], [8.273, 4.111, 16.273], [8.142, 7.887, 14.371], [2.42, 3.766, 15.058], [3.909, 4.031, 17.204], [3.458, 7.965, 12.631], [5.253, 5.513, 16.092], [2.269, 8.76, 16.67], [4.798, 9.147, 15.6], [1.096, 7.049, 18.565], [4.289, 1.059, 15.071], [8.373, 0.193, 17.366], [0.873, 5.441, 20.879], [6.586, 1.388, 13.906], [2.858, 1.511, 17.438], [6.352, 5.141, 17.991], [4.82, 4.367, 19.233], [8.794, 8.762, 12.586], [5.98, 0.326, 17.059], [6.661, 4.747, 11.644], [7.494, 7.191, 18.013]]}, "run_times": ["melt and quench of 2 cells with the learned potential PET-MAD, 64 runs (174 atoms): 2,757 to 5,370 s each on 4 vCPUs (AMD EPYC, Intel Xeon).", "r²SCAN relaxation, 128 runs (174 atoms): 119 to 1,285 s each on 16 vCPUs (AMD EPYC, Intel Xeon).", "HSE06 single point, 3 runs (174 atoms): 583 to 1,109 s each on 16 vCPUs (AMD EPYC, Intel Xeon)."]}